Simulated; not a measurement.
{"formula": "Tl", "space_group": "P6_3/mmc", "property": "sound speeds, the Debye temperature, and rough estimates of the thermal conductivity", "method": {"name": "Christoffel's equation for sound, starting from the crystal as relaxed in optB88-vdW", "program": "VASP 6.6.1", "run_in": "optB88-vdW", "by_quantity": ["Debye temperature, longitudinal speed of sound, transverse speed of sound: optB88-vdW, from the elastic constants"], "in_general": "The elastic constants, from strained cells in the ground state's own method, give the speeds and the Debye temperature. Cahill's model gives the conductivity of a glass, and Slack's formula a rough one for the crystal, with no scattering calculated and the anharmonicity guessed from Poisson's ratio. In our test on 51 measured crystals, with r²SCAN's elastic constants, Slack's was typically off by a factor of 2.6, either way. The ground state's own program gives the stresses. Our own scripts fit the elastic constants to them, and apply the published formulas."}, "structure": {"cell": {"a": 3.561, "c": 5.604}, "sites": [["Tl", "2c", "1/3", "2/3", 0.25]], "relaxed_in": "optB88-vdW", "starting_structure": "a measured one from the Crystallography Open Database"}, "values": {"longitudinal_sound_speed_of_a_polycrystal_in_km/s": 1.87, "shear_sound_speed_of_a_polycrystal_in_km/s": 0.75, "Debye_mean_of_the_sound_speeds_in_km/s": 0.83, "highest_sound_speed_in_any_direction_in_km/s": 2.14, "lowest_sound_speed_in_any_direction_in_km/s": 0.58, "acoustic_impedance_of_a_polycrystal_in_MRayl": 20.6, "Debye_temperature_from_the_elastic_constants_in_K": 79, "least_lattice_thermal_conductivity_at_300_K_by_Cahill's_model_in_W/(m_K)": 0.19, "lattice_thermal_conductivity_at_300_K_by_Slack's_formula_in_W/(m_K)": null}, "notes_on_the_results": {"notes": ["Sound, from the elastic constants by VASP's optB88-vdW: in a polycrystal 1.87 km/s lengthwise and 0.75 in shear, from a bulk modulus of 30.3 GPa, a shear modulus of 6.2 GPa and a density of 11.03 g/cm³. Its acoustic impedance is 20.6 MRayl.", "The three waves' speeds in km/s are 1.80, 0.83 and 0.58 along a; 2.14, 0.83 and 0.83 along c. Over all directions they range from 0.58 to 2.14.", "Debye temperature: 79 K, from a mean speed of 0.83 km/s, which is over the single crystal's directions and weights the slowest waves most.", "Cahill's model gives 0.19 W/(m K) at 300 K for the conductivity that its lattice would have as a glass, which is roughly the least that it could have.", "In optB88-vdW it is a metal, whose electrons carry and scatter heat, so Slack's estimate is left out."]}, "run_times": {"this_calculation": ["The learned potential PET-OMat, finite-difference Hessian to precondition DFT's relaxation, 4 runs (2 atoms): 1 to 14 s each on 4 vCPUs (AMD EPYC), summing to 30 s.", "VASP, optB88-vdW relaxation in a fixed cell for the elastic constants, 4 runs (2 atoms, 7,935 k-points): from 70 s (1 step) to 11 min (3 steps) on 16 vCPUs, summing to 22 min.", "Together these used 6.0 vCPU-hours."]}}